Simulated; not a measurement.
{"material": "amorphous Hf₅₇La₄₃ oxide", "nominal_atomic_percent": {"Hf": 20.47, "La": 15.44, "O": 64.09}, "how_its_cells_were_made": "The learned potential PET-MAD-S 1.6 cooled 6 melts of about 103 atoms (starting temperature 4400 to 4500 K) at 97 to 99 K/ps, with its pressure corrected to DFT's, to 45% of their starting temperature, and then to 300 K in a few ps. VASP, in r²SCAN+rVV10 without spin, then relaxed each glass's atoms and volume at 0 K. Springs kept the hot anions from pairing. So fast a quench leaves more disorder than a real glass has, and the composition may really crystallise or unmix.", "cells": 6, "density": {"method": "The volume that VASP's r²SCAN+rVV10 gave after the learned potential's quench.", "known_error": "It was 4% from the measured density (root mean square) in 45 oxide glasses and dense films.", "g_per_cm3": 7.98}, "thermal_conductivity": {"method": "Calculated by the harmonic theory of Allen and Feldman, in r²SCAN+rVV10 without spin, by our plane-wave PAW DFT code. That relaxed each cell's atoms again at its volume, to 0.003 eV/Å, and found its force constants by perturbation theory, at 500 eV and Γ. They were interpolated to 4×4×4 wavevectors, with the long-ranged forces of the Born charges. A mode's diffusivity sums its couplings to the others by the heat flux, and we gave that sum's delta function a Gaussian's standard deviation of 0.91 to 0.94 meV, which is four spacings of the lower half of the modes. The modes have Bose–Einstein statistics, and the structure is frozen at every temperature. Anharmonicity, the long free paths of sound waves, any electrons' heat and a film's interfaces are left out.", "known_error": "It usually reads low, and it failed its check on films. For about 55 bulk oxide glasses at room temperature, it gave a median 0.8 of the measured value, and 0.65 to 1.1 for eight in ten. About a quarter of those were measured as diffusivities, which we multiplied by our own heat capacities. For 19 oxide and nitride films the median was 0.8 too, but that range was 0.5 to 1.6, and it predicted the changes between one laboratory's films no better than assuming none. In–Zn and In–Ga–Zn oxides read 0.45 to 0.75, and no oxide of Hf or Zr could be checked. Other temperatures are nearly unchecked, and the cold values can be much lower still, as Si₃N₄'s was at 100 K.", "numerical_tests": "In tests on three to fourteen oxide cells each, other k-points, a higher cutoff or HSE06 moved the value at 300 K by under 2%. Twice the atoms moved Al₂O₃'s by 2%, and SiO₂'s by −1 ± 8%. VASP's force constants, with our own sum, agreed within 3% in two cells.", "cautions": ["Some of these results are doubtful; see the notes after them."], "at_300_k_w_per_m_k": 0.778, "its_standard_error_over_the_cells": 0.01, "by_cell_at_300_k_w_per_m_k": {"1": 0.773, "2": 0.746, "3": 0.772, "4": 0.787, "5": 0.767, "6": 0.82}, "thermal_diffusivity_at_300_k_mm2_per_s": 0.333, "by_temperature_w_per_m_k": {"100 K": 0.422, "150 K": 0.562, "200 K": 0.662, "250 K": 0.73, "300 K": 0.778, "400 K": 0.835, "500 K": 0.865, "600 K": 0.884}, "notes_on_the_results": {"cautions": ["In cells 5 and 6, some interpolated modes away from Γ are imaginary, and are left out."]}}, "minimum_thermal_conductivity": {"method": "Cahill and Pohl's formula, for comparison, with the speeds of sound from Voigt's averages of VASP's r²SCAN+rVV10 elastic constants. For those a learned potential proposed how the ions follow a strain.", "known_error": "For about 75 oxides and nitrides, the value at 300 K was a median 1.0 times the measured one, and 0.7 to 1.6 for eight in ten. Such cells' Young's moduli average about a fifth under the measured ones, so the speeds are probably a tenth low.", "longitudinal_and_transverse_speeds_km_per_s": [4.42, 2.24], "at_300_k_w_per_m_k": 0.78, "at_high_temperature_w_per_m_k": 0.85}, "thermodynamics": {"method": "Our harmonic sums over the same r²SCAN+rVV10 modes of our DFT code, at constant volume.", "known_error": "They weren't checked against measurements. They leave out anharmonicity, expansion, the glass transition and the configurational entropy.", "heat_capacity_j_per_g_k": {"100 K": 0.137, "150 K": 0.196, "200 K": 0.239, "250 K": 0.27, "300 K": 0.292, "400 K": 0.319, "500 K": 0.334, "600 K": 0.343}, "vibrational_entropy_at_300_k_j_per_k_and_mole_of_atoms": 23.2, "zero_point_energy_mev_per_atom": 59.4}, "vibrations": {"method": "Our sums over the same harmonic r²SCAN+rVV10 modes and Allen–Feldman diffusivities of our DFT code, with the cells pooled. A participation ratio is 1 where all atoms share a mode's energy equally.", "known_error": "They weren't checked against measurements. In four cells of various glasses, VASP's wavenumbers agreed within about 5 cm⁻¹ (root mean square). So small a cell describes the lowest band poorly, and overstates a localised mode's participation ratio.", "columns": ["per cent of the modes", "their mean diffusivity in mm²/s", "per cent of the conductivity at 300 K", "their mean participation ratio at Γ", "per cent of the infrared intensity at Γ, by the Born charges of every cell"], "by_wavenumber_per_cm": {"0 to 50": [2.8, 0.761, 7.8, 0.2, 0.4], "50 to 100": [10.7, 0.452, 18.0, 0.26, 1.5], "100 to 150": [11.9, 0.378, 16.4, 0.29, 3.2], "150 to 200": [10.1, 0.295, 10.6, 0.34, 5.8], "200 to 250": [8.5, 0.242, 7.0, 0.36, 9.1], "250 to 300": [7.5, 0.28, 6.8, 0.35, 17.6], "300 to 350": [7.7, 0.311, 7.3, 0.33, 19.3], "350 to 400": [7.1, 0.315, 6.4, 0.32, 12.3], "400 to 450": [6.8, 0.296, 5.4, 0.31, 7.2], "450 to 500": [6.0, 0.3, 4.5, 0.27, 7.3], "500 to 550": [5.9, 0.291, 3.9, 0.28, 6.2], "550 to 600": [5.0, 0.274, 2.8, 0.26, 4.9], "600 to 650": [3.2, 0.259, 1.5, 0.22, 2.3], "650 to 700": [2.6, 0.2, 0.9, 0.21, 1.0], "700 to 750": [2.7, 0.114, 0.5, 0.14, 1.1], "750 to 800": [1.3, 0.064, 0.1, 0.07, 0.7], "800 to 850": [0.3, 0.024, 0.0, 0.04, 0.2]}}, "dielectric_response": {"method": "Perturbation theory in r²SCAN+rVV10 by our DFT code, on a shifted 2×2×2 mesh, with the ions' part from the harmonic modes at Γ. One soft mode can dominate that part in a cell, so these are medians over every cell.", "known_error": "These weren't themselves checked against measurements. In 356 oxide cells both constants were a median 2% above those of a method in VASP, whose static constant erred by about 25% against measured oxides. That one was 1.6 to 1.8 times too high for five of nine films with much La or Zr, and only 0.4 to 0.6 of the four highest measured constants, those of Nb₂O₅, SrTa₂O₆, LaLuO₃ and a bismuth borate.", "electronic_dielectric_constant": 4.31, "static_dielectric_constant": 25.3, "mean_born_charges_e": {"Hf": 4.81, "La": 4.22, "O": -2.55}}, "run_times": ["r²SCAN+rVV10 relaxation, perturbation theory with a field and Allen–Feldman sums in our DFT code, 6 runs (103 atoms): 869 to 1,020 s each on 16 vCPUs (AMD EPYC)."]}